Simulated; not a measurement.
{"formula": "NaCoRhF6", "space_group": "P312", "property": "effective masses", "method": {"name": "r²SCAN+U without spin–orbit coupling or phonons, as the bare bands' conductivity masses, averaged over each edge's carriers at 300 K", "program": "The DFT code and BoltzTraP2 26.3.1"}, "notes": ["A carrier's mass is the harmonic mean over directions.", "The distance to the next band is the least at one k-point, among the states within 0.1 eV of the edge.", "A density-of-states mass is that of one band with both spins which would hold as many carriers.", "The moments are held in their order, which a real crystal may have lost at 300 K. Another order, even of nearly the same energy, can halve or double a heavy mass.", "These masses can depend strongly on the U, and with the same U two codes differed by a quarter in one of our tests. Real carriers in such a crystal may hop as small polarons, which are left out.", "Coordinates of k are in the reciprocal axes of the conventional cell.", "The remaining notes are on the crystal's structure and ground state.", "In our tests on five chlorides and bromides, the gap in r²SCAN with a U was up to 1.5 eV too narrow. We have tested no fluoride, whose gap may be several eV too narrow.", "r²SCAN+U can choose the wrong magnetic order, or give one to a crystal that really has none."], "caution": "Some of these results are doubtful; see the notes after them.", "values": {"electron_mass_mₑ": 6.3, "electron_masses_by_direction_mₑ": {"in the ab plane": 7.5, "along c": 4.8}, "electron_density_of_states_mass_mₑ": 10, "effective_density_of_conduction_states_at_300_K_per_cm3": 8e+20, "conduction_bottom_at": "near k = (0.66, −0.31, 0.33)", "distance_to_the_next_conduction_band_of_its_spin_eV": 0.05, "distance_to_the_conduction_bottom_of_the_other_spin_eV": 0.0, "hole_mass_mₑ": 16, "hole_masses_by_direction_mₑ": {"in the ab plane": 14, "along c": 23}, "hole_density_of_states_mass_mₑ": 14, "effective_density_of_valence_states_at_300_K_per_cm3": 1.4e+21, "valence_top_at": "near k = (0.32, 0.32, 0.48)", "distance_to_the_next_valence_band_of_its_spin_eV": 0.0, "distance_to_the_valence_top_of_the_other_spin_eV": 0.03}, "structure": {"cell": {"a": 5.315, "c": 4.764}, "sites": [["Na", "1a", 0, 0, 0], ["Co", "1d", "1/3", "2/3", 0.5], ["Rh", "1f", "2/3", "1/3", 0.5], ["F", "6l", 0.3562, 0.0089, 0.7201]], "relaxed_in": "r²SCAN+U (U = 2.3 eV on Co)", "starting_structure": "a calculated one from the Alexandria database"}, "ground_state": {"method": "r²SCAN+U", "program": "dft", "energy_above_hull_meV_per_atom": 5, "magnetic_order": "ferromagnetic", "kind_of_order_is_decided_in_this_method": false}, "notes_on_the_results": {"notes": ["HSE06 puts the valence top near k = (0.66, −0.31, 0.33), so the holes' masses may differ from these.", "The remaining notes are on the crystal's structure and ground state.", "The magnetic order is undecided, since the lowest states are too close to rank with confidence."], "on_the_method": {"known_error": "We have no test on magnets or on bands as narrow as its electrons' and holes', whose masses depend strongly on the functional and the U, and whose real carriers often hop as small polarons."}}, "run_times": {"this_property": ["r²SCAN+U single point with band energies, 4 runs (9 atoms, 392 k-points, spin-polarised): from 21 s (bands at 70 k-points) to 50 s (bands at 320 k-points) on 16 vCPUs (Intel Xeon), summing to 2.3 min.", "r²SCAN+U single point with band energies (9 atoms, 392 k-points, bands at 2 k-points, spin-polarised): 39 s on 4 vCPUs (Intel Xeon).", "BoltzTraP2, band interpolation and Boltzmann transport (9 atoms, 10 bands, 159 irreducible k-points): 9 s on 4 vCPUs (Intel Xeon).", "Together these used 40 vCPU-minutes."]}}